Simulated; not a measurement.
{"material": "amorphous SiO₂/largely crystalline HfO₂ with an oxide layer of 50% Ge and 50% Zr", "family": "dipole layers between amorphous silica and largely crystalline hafnia", "design": {"dopant": "Ge", "codopant": "Zr", "share": 50}, "added_cations_1e14_per_cm2": {"Ge": 3.63, "Zr": 3.63}, "method": "Learned potentials made this structure. NEP89 quenched the two films, and PET-MAD relaxed them, and then, with every mass set to 25 u, melted the middle of the stack at 5000 K, held it at 3200 K for 4.5 ps, cooled it to 1400 K in 9 ps and then to 100 K, and relaxed it. r²SCAN at 500 eV (PAW, Γ point, dipole correction) then relaxed it for up to 12 steps, towards 0.12 eV/Å. Atoms tagged 0 stayed where the potentials put them, and those tagged 2 moved as one body. The undoped stacks' and crystalline oxides' values were calculated beforehand in the DFT code, with the same PAW files. A threshold shift is the vacuum step of a blank, which is the same stack with a layer of HfO₂, less this stack's.", "check_against_measurements": "This method missed its check: for six elements, differences between mean shifts were 0.32 V off, where 0.25 was allowed and predicting no change gives 0.44. That supports a large change's direction, and not its size. The other quantities are unchecked. No measured shift was compared for Ge. No measured shift was compared for Zr.", "limits": "There is no silicon channel, gate metal or fixed charge, and the layer was put at the interface by hand. The potentials have no explicit long-range electrostatics. PET-MAD's energies favour large dipoles more than r²SCAN's do, so it probably exaggerates differences between layers. The slab's free faces can set its gap. The melt's height is fixed by an assumed volume for each oxide, which the added thickness mostly repeats.", "note": "This is one small glass. Its step scatters from glass to glass by 0.6 to 1.2 V, depending on the layer, so only the mean of many is a prediction. A state's shares are as the DFT code divides it among the atoms, and another division would give other shares.", "zero_of_the_shifts": "The blank only adds HfO₂ to HfO₂, which should shift nothing, yet its vacuum step lies 0.26 ± 0.05 V from that of the stack with no layer, for an unknown cause. So the zero of these shifts is unsure by about that much, and those from the blank were mostly more negative than the measured ones. This layer's mean shift is negative from the blank and positive from the stack with no layer, so the calculation doesn't show which way it moves a threshold.", "threshold_shift_of_all_cells_V": {"mean": -0.046, "standard_error": 0.062, "cells": 127, "mean_from_the_stack_with_no_layer": 0.218}, "r2SCAN": {"vacuum_step_hafnia_less_silica_eV": -1.726, "slab_gap_eV": 4.409, "highest_filled_state_shares": {"O": 0.96, "Si": 0.01, "Hf": 0.03, "Zr": 0.0, "Ge": 0.0}, "lowest_empty_state_shares": {"O": 0.39, "Si": 0.0, "Hf": 0.31, "Zr": 0.26, "Ge": 0.04}, "threshold_shift_V": 0.086, "largest_force_left_eV_per_angstrom": 0.107, "dopants": {"Ge": {"effective_coordination_number": 4.16, "oxygen_bond_angstrom": 1.764, "share_of_its_oxygens_on_Si": 0.29, "share_of_its_oxygens_on_Hf": 0.65}, "Zr": {"effective_coordination_number": 5.56, "oxygen_bond_angstrom": 2.097, "share_of_its_oxygens_on_Si": 0.27, "share_of_its_oxygens_on_Hf": 0.73}}, "Si_O_Si_bridges": 40, "oxygens_on_one_Si": 16, "O_O_bonds": 0}, "HSE06_on_that_structure": {"vacuum_step_hafnia_less_silica_eV": -1.834, "slab_gap_eV": 5.543}, "structure_from_the_learned_potentials": {"cell_angstrom": [10.5, 10.5, 29.0], "elements": "O O Si O Si O Si O O O O Si O Si O O Si O O O O O O Si O O O O Si O O O Si Si Si O O Si O O Si O Si O O Si Si O O Si O Si Si O Si Si O O O O O O O O O O O Si O O Si Si O O Hf Hf O O O Hf Hf O O O O Hf Hf O Hf O Hf Hf O O O O O O O Hf Hf O O O O O O O O O Hf Hf O O O Hf Hf O O Hf O Hf O O O O Hf O Hf Hf O Hf Hf O O O O O Hf O Hf O O O Zr O Ge Zr O Zr O O O O Ge O O O O O Ge O O Ge O Zr O O", "tags": "000011001110110101010000001100001000010110110011101011110100011001001010111221221112122122212111212211112111122112121222212221112221122212121221111111111111111111111111", "positions_angstrom": [[2.664, 7.051, 7.424], [5.564, 3.476, 7.895], [6.219, 0.589, 6.925], [2.446, 10.055, 8.835], [4.292, 4.3, 11.674], [6.594, 0.078, 10.176], [6.163, 3.412, 6.394], [1.375, 8.033, 5.391], [3.98, 9.689, 10.867], [7.339, 6.469, 10.273], [7.021, 8.61, 14.468], [8.824, 4.387, 7.213], [4.989, 5.628, 11.048], [9.496, 4.829, 13.058], [7.292, 1.156, 8.037], [2.787, 4.728, 12.155], [5.41, 6.345, 5.901], [3.658, 7.501, 9.58], [6.736, 7.254, 5.592], [9.218, 9.941, 9.439], [0.376, 8.959, 7.642], [8.032, 5.595, 7.892], [9.531, 3.603, 8.453], [0.558, 3.048, 8.475], [3.46, 4.846, 8.473], [6.916, 9.828, 6.19], [0.054, 1.488, 12.312], [8.701, 1.759, 10.338], [0.179, 8.973, 6.044], [4.008, 6.889, 5.207], [3.392, 2.081, 8.495], [5.607, 4.732, 5.577], [9.976, 2.437, 11.118], [7.649, 8.38, 6.383], [3.836, 6.4, 8.351], [9.908, 4.815, 6.072], [5.872, 1.86, 5.928], [5.643, 7.712, 14.543], [5.21, 6.528, 7.5], [1.216, 8.636, 10.224], [8.822, 3.08, 15.516], [7.77, 8.082, 7.993], [2.846, 8.914, 9.919], [9.683, 7.305, 9.406], [9.162, 8.438, 5.745], [3.307, 0.58, 7.873], [8.187, 6.836, 8.95], [5.366, 1.756, 18.226], [0.542, 5.113, 13.47], [0.934, 4.253, 5.966], [4.983, 3.608, 12.981], [4.21, 3.451, 8.759], [7.982, 0.577, 9.469], [6.219, 8.484, 11.526], [10.39, 8.776, 9.194], [5.574, 9.947, 11.281], [0.987, 2.714, 5.345], [4.38, 3.325, 10.383], [1.383, 4.032, 7.496], [1.86, 5.415, 5.333], [4.829, 0.07, 7.621], [0.727, 2.793, 10.074], [5.835, 6.635, 13.315], [2.594, 0.757, 6.418], [7.766, 3.491, 6.413], [8.75, 4.225, 14.356], [0.278, 0.039, 5.538], [2.464, 6.873, 5.804], [2.832, 5.544, 14.744], [0.528, 1.597, 7.726], [2.06, 4.654, 13.618], [1.073, 1.298, 6.197], [0.036, 8.583, 17.994], [2.359, 6.87, 19.927], [8.749, 5.133, 19.619], [2.444, 8.652, 23.372], [0.974, 8.655, 21.979], [4.672, 1.04, 14.951], [8.945, 8.663, 21.772], [2.446, 1.65, 23.372], [8.949, 8.716, 19.683], [10.029, 10.336, 20.22], [7.239, 5.482, 18.208], [1.299, 10.403, 23.793], [5.36, 6.826, 15.851], [2.445, 5.148, 23.37], [10.362, 3.401, 22.256], [10.116, 3.434, 20.062], [7.699, 5.154, 23.356], [3.743, 6.901, 23.742], [5.108, 6.902, 22.266], [3.726, 1.743, 19.5], [3.742, 10.401, 23.747], [7.464, 3.2, 16.422], [7.572, 0.105, 19.492], [9.335, 7.509, 15.549], [8.945, 1.652, 21.774], [10.039, 10.289, 16.067], [0.977, 5.151, 21.973], [5.106, 10.402, 22.269], [3.431, 5.032, 19.74], [2.358, 1.834, 17.839], [4.684, 10.372, 20.0], [7.99, 8.777, 17.802], [3.691, 8.656, 21.786], [8.854, 6.288, 12.726], [10.138, 6.998, 20.073], [4.84, 3.456, 20.051], [2.197, 5.042, 17.867], [6.22, 8.654, 21.973], [5.109, 3.401, 22.266], [10.267, 0.376, 13.926], [4.827, 5.435, 18.23], [6.223, 1.65, 21.98], [7.722, 3.254, 19.28], [10.364, 6.903, 22.255], [3.633, 8.603, 19.398], [8.996, 6.906, 23.724], [6.552, 10.4, 23.791], [7.698, 8.654, 23.358], [8.948, 5.154, 21.771], [4.174, 2.92, 14.636], [1.298, 3.402, 23.793], [8.994, 10.405, 23.735], [3.695, 1.649, 21.786], [7.615, 7.059, 19.99], [1.25, 0.162, 17.541], [2.158, 9.907, 19.138], [7.7, 1.651, 23.362], [10.36, 10.405, 22.259], [3.743, 3.398, 23.742], [6.148, 10.249, 18.047], [8.907, 1.597, 19.712], [6.223, 5.154, 21.972], [6.553, 3.406, 23.787], [1.301, 6.9, 23.788], [4.872, 6.786, 20.22], [8.993, 3.404, 23.727], [1.061, 6.785, 18.446], [3.694, 5.148, 21.786], [3.706, 5.935, 16.487], [0.976, 1.654, 21.977], [6.554, 6.904, 23.786], [5.52, 8.27, 18.393], [0.785, 3.362, 18.204], [8.634, 1.658, 14.649], [3.799, 10.117, 15.618], [6.918, 0.267, 14.297], [8.55, 10.081, 13.26], [6.163, 3.631, 17.832], [2.286, 3.117, 14.177], [0.233, 9.004, 13.549], [10.333, 1.462, 18.288], [10.192, 5.246, 18.226], [6.163, 6.772, 11.559], [5.762, 0.3, 12.638], [2.779, 7.53, 17.476], [4.162, 9.997, 17.32], [4.423, 8.845, 14.547], [9.436, 3.828, 11.787], [9.309, 8.815, 16.666], [2.312, 3.346, 19.804], [4.625, 3.931, 16.258], [6.174, 6.73, 18.956], [6.806, 0.128, 16.267], [9.024, 8.043, 13.651], [2.08, 10.454, 15.626], [10.207, 3.182, 16.358]]}, "structure_after_r2SCAN": {"cell_angstrom": [10.5, 10.5, 29.0], "elements": "O O Si O Si O Si O O O O Si O Si O O Si O O O O O O Si O O O O Si O O O Si Si Si O O Si O O Si O Si O O Si Si O O Si O Si Si O Si Si O O O O O O O O O O O Si O O Si Si O O Hf Hf O O O Hf Hf O O O O Hf Hf O Hf O Hf Hf O O O O O O O Hf Hf O O O O O O O O O Hf Hf O O O Hf Hf O O Hf O Hf O O O O Hf O Hf Hf O Hf Hf O O O O O Hf O Hf O O O Zr O Ge Zr O Zr O O O O Ge O O O O O Ge O O Ge O Zr O O", "tags": "000011001110110101010000001100001000010110110011101011110100011001001010111221221112122122212111212211112111122112121222212221112221122212121221111111111111111111111111", "positions_angstrom": [[2.664, 7.051, 7.424], [5.564, 3.476, 7.895], [6.219, 0.589, 6.925], [2.446, 10.055, 8.835], [4.321, 4.258, 11.598], [6.615, -0.068, 10.091], [6.163, 3.412, 6.394], [1.375, 8.033, 5.391], [3.957, 9.709, 10.851], [7.362, 6.498, 10.237], [7.1, 8.499, 14.331], [8.824, 4.387, 7.213], [4.961, 5.607, 10.956], [9.511, 4.705, 12.95], [7.292, 1.156, 8.037], [2.789, 4.629, 12.011], [5.41, 6.345, 5.901], [3.668, 7.511, 9.57], [6.736, 7.254, 5.592], [9.22, 9.867, 9.434], [0.376, 8.959, 7.642], [8.032, 5.595, 7.892], [9.531, 3.603, 8.453], [0.558, 3.048, 8.475], [3.46, 4.846, 8.473], [6.916, 9.828, 6.19], [0.162, 1.339, 12.176], [8.725, 1.665, 10.293], [0.179, 8.973, 6.044], [4.008, 6.889, 5.207], [3.392, 2.081, 8.495], [5.607, 4.732, 5.577], [10.016, 2.316, 11.053], [7.649, 8.38, 6.383], [3.836, 6.4, 8.351], [9.908, 4.815, 6.072], [5.872, 1.86, 5.928], [5.749, 7.571, 14.387], [5.21, 6.528, 7.5], [1.224, 8.607, 10.213], [8.887, 2.92, 15.32], [7.77, 8.082, 7.993], [2.842, 8.91, 9.909], [9.72, 7.254, 9.368], [9.162, 8.438, 5.745], [3.307, 0.58, 7.873], [8.212, 6.834, 8.92], [5.4, 1.516, 17.968], [0.558, 4.966, 13.356], [0.934, 4.253, 5.966], [5.019, 3.579, 12.898], [4.21, 3.451, 8.759], [7.989, 0.503, 9.426], [6.098, 8.424, 11.556], [10.408, 8.738, 9.181], [5.564, 9.908, 11.217], [0.987, 2.714, 5.345], [4.461, 3.261, 10.348], [1.383, 4.032, 7.496], [1.86, 5.415, 5.333], [4.829, 0.07, 7.621], [0.76, 2.763, 10.052], [6.002, 6.454, 13.215], [2.594, 0.757, 6.418], [7.766, 3.491, 6.413], [8.75, 4.146, 14.258], [0.278, 0.039, 5.538], [2.464, 6.873, 5.804], [2.847, 5.473, 14.563], [0.528, 1.597, 7.726], [2.082, 4.537, 13.476], [1.073, 1.298, 6.197], [0.114, 8.362, 17.733], [2.394, 6.623, 19.678], [8.799, 4.895, 19.343], [2.482, 8.404, 23.086], [1.011, 8.407, 21.692], [4.703, 0.852, 14.783], [8.982, 8.415, 21.485], [2.484, 1.402, 23.085], [8.988, 8.483, 19.408], [10.082, 10.09, 19.929], [7.299, 5.246, 17.946], [1.336, 10.155, 23.506], [5.44, 6.7, 15.7], [2.483, 4.9, 23.083], [10.4, 3.153, 21.97], [10.165, 3.19, 19.787], [7.736, 4.906, 23.07], [3.781, 6.653, 23.455], [5.146, 6.654, 21.98], [3.752, 1.472, 19.207], [3.78, 10.153, 23.46], [7.544, 2.965, 16.248], [7.632, -0.132, 19.232], [9.438, 7.313, 15.289], [8.983, 1.404, 21.488], [10.077, 10.09, 15.848], [1.014, 4.903, 21.687], [5.144, 10.154, 21.982], [3.477, 4.787, 19.467], [2.426, 1.609, 17.523], [4.757, 10.135, 19.732], [8.04, 8.534, 17.53], [3.728, 8.408, 21.5], [8.9, 6.144, 12.534], [10.184, 6.757, 19.79], [4.885, 3.214, 19.762], [2.267, 4.838, 17.604], [6.258, 8.405, 21.686], [5.147, 3.153, 21.979], [10.4, 0.192, 13.751], [4.897, 5.218, 17.99], [6.26, 1.402, 21.693], [7.76, 3.019, 19.052], [10.401, 6.654, 21.968], [3.68, 8.37, 19.132], [9.033, 6.658, 23.438], [6.59, 10.152, 23.504], [7.735, 8.406, 23.071], [8.986, 4.906, 21.485], [4.2, 2.724, 14.452], [1.336, 3.154, 23.506], [9.031, 10.157, 23.448], [3.732, 1.401, 21.499], [7.662, 6.82, 19.734], [1.311, -0.063, 17.29], [2.255, 9.754, 18.903], [7.738, 1.403, 23.075], [10.398, 10.157, 21.972], [3.78, 3.15, 23.455], [6.194, 10.032, 17.804], [8.961, 1.362, 19.433], [6.26, 4.906, 21.685], [6.591, 3.158, 23.501], [1.338, 6.652, 23.501], [4.917, 6.544, 19.949], [9.031, 3.156, 23.441], [1.108, 6.547, 18.196], [3.732, 4.9, 21.499], [3.789, 5.764, 16.267], [1.014, 1.405, 21.69], [6.592, 6.656, 23.499], [5.586, 8.058, 18.172], [0.854, 3.132, 17.934], [8.744, 1.531, 14.421], [3.841, 9.908, 15.356], [7.047, 0.172, 14.129], [8.651, 9.945, 13.101], [6.199, 3.396, 17.62], [2.321, 3.003, 14.033], [0.317, 8.824, 13.31], [10.409, 1.241, 18.029], [10.251, 5.002, 17.965], [6.161, 6.717, 11.474], [5.833, 0.312, 12.522], [2.844, 7.347, 17.275], [4.22, 9.752, 17.049], [4.481, 8.643, 14.292], [9.422, 3.66, 11.736], [9.371, 8.598, 16.419], [2.364, 3.098, 19.522], [4.672, 3.753, 16.033], [6.23, 6.5, 18.688], [6.92, 0.025, 16.082], [9.089, 7.902, 13.419], [2.112, 10.227, 15.351], [10.302, 2.976, 16.11]]}, "run_times": ["melt and quench of 2 cells with the learned potential PET-MAD, 64 runs (168 atoms): 2,109 to 6,136 s each on 4 vCPUs (AMD EPYC, Intel Xeon).", "r²SCAN relaxation, 128 runs (168 atoms): 109 to 1,569 s each on 16 vCPUs (AMD EPYC, Intel Xeon).", "HSE06 single point, 4 runs (168 atoms): 424 to 1,477 s each on 16 vCPUs (AMD EPYC, Intel Xeon)."]}